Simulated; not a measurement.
{"formula": "BiCuIrO6", "space_group": "Pc", "property": "electric field gradients and quadrupole couplings", "method": {"name": "r²SCAN+U (U = 3 eV on Cu)", "program": "dft", "known_error": "These runs use the DFT code's usual PAW data, as the ground state did."}, "notes": ["Spin–orbit coupling is left out, which can move the gradients at and beside Bi and Ir. In our tests it moved some heavy elements' by next to nothing, and Bi's in Bi₂Se₃ by over half.", "The gradients are those of the magnetic state, whose order, uneven filling of the orbitals or slight distortion can give a site a gradient or an asymmetry that the structure's symmetry forbids. Where it makes a site's atoms differ, the largest is given. An NQR line leaves out the hyperfine field of that order, which would split it.", "The gradient at Ir depends on how its open d shell is filled, which spin–orbit coupling, left out here, can change. In our tests on four salts of Fe with nearly degenerate d orbitals, the splittings were mostly 1.6 to 3 times too large.", "The remaining notes are on the crystal's structure and ground state.", "The magnetic orders were compared without spin–orbit coupling, which is strong on Ir, and can change which is lowest.", "r²SCAN+U can choose the wrong magnetic order, or give one to a crystal that really has none.", "Where Cu is beyond divalent, the gap and the moments can be false: r²SCAN with a U gave both to LaCuO₃, whose films are paramagnetic metals (Wang et al., arXiv:2504.07369, 2025).", "With a U, an order of the d orbitals can distort a crystal far more than it really does."], "caution": "Some of these results are doubtful; see the notes after them.", "structure": {"cell": {"a": 4.689, "b": 4.681, "c": 10.601, "beta": 114.64}, "sites": [["Bi", "2a", 0, 0.234, 0], ["Cu", "2a", 0.333, 0.2557, 0.3317], ["Ir", "2a", 0.6607, 0.2663, 0.6679], ["O", "2a", 0.321, 0.0897, 0.5011], ["O", "2a", 0.3635, 0.4456, 0.1735], ["O", "2a", 0.6166, 0.0583, 0.8177], ["O", "2a", 0.6778, 0.4632, 0.5097], ["O", "2a", 0.9488, 0.0147, 0.1664], ["O", "2a", 0.9945, 0.4567, 0.8189]], "relaxed_in": "r²SCAN+U (U = 3 eV on Cu)", "starting_structure": "a calculated one from the Alexandria database"}, "values": {"sites": {"Bi": {"Vzz_1e21_V_per_m2": 19.6, "asymmetry": 0.41, "Vzz_axis": "at 88° to its shortest bond (to O)", "isotope": "209Bi", "quadrupole_coupling_size_MHz": 200, "highest_NQR_line_MHz": 32.9}, "Cu": {"Vzz_1e21_V_per_m2": -20.0, "asymmetry": 0.96, "isotope": "63Cu", "quadrupole_coupling_size_MHz": 106, "highest_NQR_line_MHz": 60.8}, "Ir": {"Vzz_1e21_V_per_m2": 15.3, "asymmetry": 0.72, "isotope": "191Ir", "quadrupole_coupling_size_MHz": 302, "highest_NQR_line_MHz": 163}, "O1": {"Vzz_1e21_V_per_m2": -10.8, "asymmetry": 0.62, "isotope": "17O", "quadrupole_coupling_size_MHz": 6.7, "highest_NQR_line_MHz": 1.89}, "O2": {"Vzz_1e21_V_per_m2": -11.0, "asymmetry": 0.52, "isotope": "17O", "quadrupole_coupling_size_MHz": 6.79, "highest_NQR_line_MHz": 1.94}, "O3": {"Vzz_1e21_V_per_m2": -10.6, "asymmetry": 0.4, "isotope": "17O", "quadrupole_coupling_size_MHz": 6.57, "highest_NQR_line_MHz": 1.91}, "O4": {"Vzz_1e21_V_per_m2": 9.2, "asymmetry": 0.85, "isotope": "17O", "quadrupole_coupling_size_MHz": 5.7, "highest_NQR_line_MHz": 1.55}, "O5": {"Vzz_1e21_V_per_m2": 9.41, "asymmetry": 0.93, "isotope": "17O", "quadrupole_coupling_size_MHz": 5.83, "highest_NQR_line_MHz": 1.56}, "O6": {"Vzz_1e21_V_per_m2": -11.1, "asymmetry": 0.44, "isotope": "17O", "quadrupole_coupling_size_MHz": 6.89, "highest_NQR_line_MHz": 1.99}}}, "ground_state": {"method": "r²SCAN+U", "program": "dft", "energy_above_hull_meV_per_atom": 29, "magnetic_order": "antiferromagnetic"}, "notes_on_the_results": {"notes": ["The gradients are for atoms at rest. Vzz is the tensor's principal value of largest size. A coupling is the size of eQVzz/h, for the isotope's tabulated quadrupole moment Q (Stone, IAEA, INDC(NDS)-0833, 2021, and for Bi arXiv:2503.19488). A site's number counts its element's sites in the structure's order.", "By Löwdin's projections in the DFT code, Bi's p orbital along the axis of Vzz holds 0.53 electrons, and the two across it 0.55 each on average. These counts move charge from anions to cations, so they compare only between sites with like neighbours, and to about 0.03 electron. In our tests an imbalance of under 0.2 electron followed the gradient poorly.", "The gradient at Ir is less sure than the known error says.", "Where the asymmetry is near 1, Vzz's sign and axis say little.", "The remaining notes are on the crystal's structure and ground state.", "The crystal's relaxation began in space group P4_2nm with 18 atoms in the primitive cell, and didn't keep that symmetry.", "The electrons with a U may settle in several states, and this is the lowest that a search found in this cell.", "The crystal has moments on Ir, which has no U, and in our tests on such compounds so narrow a gap in r²SCAN+U was typically a seventh of HSE06's.", "We don't give the band gap with spin–orbit coupling, which is in doubt."]}, "run_times": {"this_property": ["r²SCAN+U single point with electric field gradients (36 atoms, 256 k-points, spin-polarised): 2.1 min on 16 vCPUs (Intel Xeon).", "r²SCAN+U single point (36 atoms, 256 k-points, spin-polarised): 5.2 min on 16 vCPUs (Intel Xeon).", "Together these used 1.9 vCPU-hours."]}}